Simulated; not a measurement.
{"formula": "TaCrSi4", "space_group": "C2/m", "property": "Bader charges", "method": {"name": "r²SCAN, with Bader's analysis of the density", "program": "our DFT code", "known_error": "In our tests on over 100 crystals, our DFT code's and VASP's mean charges of an element differed by 0.01 e in the median, and by about 0.3 e at most, in perchlorates, where our DFT code's match a calculation with all the electrons."}, "notes": ["A Bader charge is not an oxidation state: in a salt it's usually smaller, and in an alloy it also counts how the atoms share the space.", "Our own script averages the atoms' charges, and gives any maximum of the density on a bond between two like atoms of a non-metal or metalloid to those atoms.", "Electrons between the atoms, as in an electride, count as an atom's unless the density has a maximum there.", "The values leave out spin–orbit coupling.", "The remaining notes are on the crystal's structure and ground state.", "r²SCAN puts the magnetic metals Cr, Fe and Co too low in energy beside many of their compounds, so one that has been made can seem unstable, most of all where that element is among its competing phases."], "structure": {"cell": {"a": 8.44, "b": 3.147, "c": 6.391, "beta": 111.92}, "sites": [["Ta", "2a", 0, 0, 0], ["Cr", "2c", 0, 0, 0.5], ["Si", "4i", 0.3367, 0, 0.1856], ["Si", "4i", 0.3359, 0, 0.6547]], "relaxed_in": "r²SCAN", "starting_structure": "a calculated one from the Alexandria database"}, "values": {"mean_charges_e": {"Ta": 0.89, "Cr": 0.44, "Si": -0.33}, "mean_basin_volumes_Å3": {"Ta": 13.4, "Cr": 10.4, "Si": 13.7}}, "ground_state": {"method": "r²SCAN", "program": "our DFT code", "energy_above_hull_meV_per_atom": 102, "magnetic_order": "none"}, "run_times": {"this_property": ["Our DFT code, r²SCAN single point with Bader charges (6 atoms, 1,152 k-points): 37 s on 4 vCPUs (Intel Xeon)."]}}